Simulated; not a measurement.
{"material": "LaAl4", "space_group": "I4/mmm (139)", "method": "Plane-wave PAW DFT in our DFT code, on a perfect, fully ordered crystal, which may really be disordered, or stable only at another pressure or temperature. The main method, r²SCAN, relaxed it at 0 K within its space group, and searched its primitive cell for a lower electronic or magnetic state. Its Fermi surface is in r²SCAN, PBEsol, LAK (the meta-GGA of Lebeda, Aschebrock and Kümmel), HSE06 and r²SCAN with spin–orbit coupling, all from that structure and any moments, with no further search. Spin–orbit coupling is left out unless it's named. The interpolated bands were cut into sheets at a row of energies, for a thermal mean at 295 K, and Chambers's formula was summed over the electrons' semiclassical orbits on them, without magnetic breakdown. Except in any section on phonons, the scattering isn't calculated. Every state is assumed to have either the same mean free path λ or the same relaxation time, whose size then cancels from the weak-field Hall coefficient. In r²SCAN, PBEsol, LAK, HSE06 and r²SCAN with spin–orbit coupling the sheets are the program's coarser ones, since the run with the usual ones failed. The Hall tensors for assumed scattering in r²SCAN, PBEsol, LAK, HSE06 and r²SCAN with spin–orbit coupling, at 295 K, and any bands' parts of them, come instead from further runs, in which our own code summed the weak-field limit of Chambers's formula over the sheets' triangles, with no orbits. Those sheets were cut at the usual accuracy, though in r²SCAN, PBEsol, LAK, HSE06 and r²SCAN with spin–orbit coupling without the program's optional refinement.", "definitions": "The Hall tensor R is that of E = (R B) × J, and is negative for electrons. Its mean is a third of its trace. The Hall density is 1/|eR|, from that mean, and counts the carriers only for a single round pocket. ρλ is the resistivity times an equal path, and its mean is that of the mean conductivity. The Hall mobility is the size of the mean R over the mean resistivity, so in an anisotropic metal it mixes directions. It's left out where the anisotropy is extreme, or puts it above the mobility for every choice of axes. The ballistic conductance is per area of the named plane. x lies along a, y in the plane of a and b, and z at right angles to both.", "tests": "Our tests, as shares of a Hall tensor's largest component (or of 0.5e-10 m³/C, if that is more), for assumed scattering: in the main method, finer meshes and sheets moved about 4,000 metals' tensors at 0 K by a median 0.3%, about one in 100 by over 10%, and the worst by 56%. Our own sum over the triangles stands in for the orbits where the usual sheets failed, where ρλ differs over tenfold between directions, or where the tensors at 0 and 295 K lie very far apart. In PBEsol, VASP with BoltzTraP2 repeated 131 cells of up to 8 atoms within a median 2.5% for equal paths and 5% for equal times, though a tenth were over about 20% off, and the worst 73%. The finer settings moved the mean transverse magnetoresistance at 100 T nm by a median 0.3% of itself and up to 20%, where it's over 0.001%. HSE06's k-mesh is twice as coarse as the others', and neither it nor the phonons' meshes were tested.", "lab_check": "Our Hall coefficients missed their lab check, which was fixed beforehand for equal paths. In 15 nonmagnetic compounds at room temperature, two of them silicides and none an aluminide, the main method's differed from the measured ones by a median 59%, with one sign wrong, and 5 of 14 elements' signs were wrong too. For equal times the compounds' differed by 57%, with no sign wrong. With the phonons' own scattering they differed by 39%, with no sign wrong, in the 14 that gave a value. Most of the measurements are of films or were read off figures, and three doubtful ones were left out. Other studies of three of our worst misses, which we looked for only afterwards, differ from those used by up to tenfold and lie nearer to ours, so these figures may overstate our errors up to twofold.", "series": ["The Al–La system: Hall coefficients"], "with_the_phonons'_scattering": "Its phonons weren't calculated, so its stability is unchecked too.", "Hall_coefficient_at_295_K_for_assumed_scattering_1e-10_m3_C": {"r²SCAN": {"equal_mean_free_paths": {"field along a": 2.03, "field along c": 4.14, "mean": 2.73}, "equal_relaxation_times": {"field along a": 3.05, "field along c": 5.96, "mean": 4.02}}, "PBEsol": {"equal_mean_free_paths": {"field along a": 2.07, "field along c": 3.56, "mean": 2.57}, "equal_relaxation_times": {"field along a": 2.45, "field along c": 5.16, "mean": 3.35}}, "LAK": {"equal_mean_free_paths": {"field along a": 2.1, "field along c": 4.4, "mean": 2.86}, "equal_relaxation_times": {"field along a": 3.53, "field along c": 6.38, "mean": 4.48}}, "HSE06": {"equal_mean_free_paths": {"field along a": 2.29, "field along c": 3.85, "mean": 2.81}, "equal_relaxation_times": {"field along a": 3.11, "field along c": 5.86, "mean": 4.03}}, "r²SCAN with spin–orbit coupling": {"equal_mean_free_paths": {"field along a": 2.18, "field along c": 4.38, "mean": 2.91}, "equal_relaxation_times": {"field along a": 3.24, "field along c": 6.1, "mean": 4.19}}}, "its_mean_for_equal_paths": {"sign": "All 5 methods with a value have it positive, though they share that assumption.", "range_across_methods_1e-10_m3_C": 0.34, "as_percent_of_their_mean_size": 12.0}, "from_that_mean": {"r²SCAN": {"sign": "as of holes", "Hall_density_1e22_per_cm3": 2.28, "Hall_density_per_atom": 0.485, "Hall_mobility_for_each_nm_of_path_cm2_V_s": 2.05}, "PBEsol": {"sign": "as of holes", "Hall_density_1e22_per_cm3": 2.43, "Hall_density_per_atom": 0.516, "Hall_mobility_for_each_nm_of_path_cm2_V_s": 1.97}, "LAK": {"sign": "as of holes", "Hall_density_1e22_per_cm3": 2.18, "Hall_density_per_atom": 0.462, "Hall_mobility_for_each_nm_of_path_cm2_V_s": 2.11}, "HSE06": {"sign": "as of holes", "Hall_density_1e22_per_cm3": 2.22, "Hall_density_per_atom": 0.471, "Hall_mobility_for_each_nm_of_path_cm2_V_s": 2.11}, "r²SCAN with spin–orbit coupling": {"sign": "as of holes", "Hall_density_1e22_per_cm3": 2.14, "Hall_density_per_atom": 0.455, "Hall_mobility_for_each_nm_of_path_cm2_V_s": 2.18}}, "by_band_in_r²SCAN_for_equal_paths": {"about": "The bands near the Fermi level, upwards in energy, but for those with next to no part. Two that a screw axis sticks together on a face of the zone count as one.", "bands": [{"percent_of_the_conductivity": 0.0, "part_of_the_mean_Hall_coefficient_1e-10_m3_C": 0.007}, {"percent_of_the_conductivity": 96.9, "part_of_the_mean_Hall_coefficient_1e-10_m3_C": 3.92}, {"percent_of_the_conductivity": 3.0, "part_of_the_mean_Hall_coefficient_1e-10_m3_C": -1.06}, {"percent_of_the_conductivity": 0.1, "part_of_the_mean_Hall_coefficient_1e-10_m3_C": -0.131}]}, "magnetoresistance": {"about": "The rise of the resistivity in a field, in % and to no finer than 0.001, for equal paths. It depends only on the field times the path. A mean is over fields and currents along x, y and z. These values have no lab check.", "transverse_mean": {"r²SCAN": {"100 T nm": 1.7, "1000 T nm": 37.0}, "PBEsol": {"100 T nm": 1.6, "1000 T nm": 35.0}, "LAK": {"100 T nm": 1.6, "1000 T nm": 37.0}, "HSE06": {"100 T nm": 1.6, "1000 T nm": 35.0}, "r²SCAN with spin–orbit coupling": {"100 T nm": 1.6, "1000 T nm": 36.0}}, "longitudinal_mean": {"r²SCAN": {"100 T nm": 0.69, "1000 T nm": 14.0}, "PBEsol": {"100 T nm": 0.67, "1000 T nm": 14.0}, "LAK": {"100 T nm": 0.69, "1000 T nm": 14.0}, "HSE06": {"100 T nm": 0.61, "1000 T nm": 13.0}, "r²SCAN with spin–orbit coupling": {"100 T nm": 0.65, "1000 T nm": 14.0}}, "in_r²SCAN_at_100_T_nm": {"field along x": {"current along x": 0.82, "current along y": 1.6, "current along z": 1.3}, "field along y": {"current along x": 1.6, "current along y": 0.82, "current along z": 1.3}, "field along z": {"current along x": 2.0, "current along y": 2.0, "current along z": 0.44}}}, "Fermi_surface": {"r²SCAN": {"rho_lambda_1e-16_ohm_m2": {"along a": 15.0, "along c": 10.9, "mean": 13.3}, "mean_speed_1e5_m_s": 6.92, "ballistic_conductance_1e15_S_m2": {"(001)": 0.639, "(100)": 0.523, "(110)": 0.53, "(101)": 0.533, "(111)": 0.534}}, "PBEsol": {"rho_lambda_1e-16_ohm_m2": {"along a": 14.6, "along c": 10.7, "mean": 13.0}, "mean_speed_1e5_m_s": 6.65, "ballistic_conductance_1e15_S_m2": {"(001)": 0.648, "(100)": 0.535, "(110)": 0.542, "(101)": 0.548, "(111)": 0.546}}, "LAK": {"rho_lambda_1e-16_ohm_m2": {"along a": 15.3, "along c": 11.1, "mean": 13.6}, "mean_speed_1e5_m_s": 7.02, "ballistic_conductance_1e15_S_m2": {"(001)": 0.629, "(100)": 0.515, "(110)": 0.519, "(101)": 0.522, "(111)": 0.525}}, "HSE06": {"rho_lambda_1e-16_ohm_m2": {"along a": 15.3, "along c": 10.6, "mean": 13.3}, "mean_speed_1e5_m_s": 7.87, "ballistic_conductance_1e15_S_m2": {"(001)": 0.646, "(100)": 0.518, "(110)": 0.524, "(101)": 0.531, "(111)": 0.53}}, "r²SCAN with spin–orbit coupling": {"rho_lambda_1e-16_ohm_m2": {"along a": 15.1, "along c": 10.9, "mean": 13.4}, "mean_speed_1e5_m_s": 6.89, "ballistic_conductance_1e15_S_m2": {"(001)": 0.637, "(100)": 0.521, "(110)": 0.528, "(101)": 0.531, "(111)": 0.533}}}, "at_0_K": {"Hall_coefficient_1e-10_m3_C": {"r²SCAN": {"equal_mean_free_paths": {"field along a": 2.61, "field along c": 4.25, "mean": 3.15}, "equal_relaxation_times": {"field along a": 3.08, "field along c": 5.95, "mean": 4.03}}}, "largest_change_of_a_component_with_finer_meshes_and_sheets_in_r²SCAN": {"equal_mean_free_paths": {"1e-10_m3_C": 0.006, "percent_of_the_largest_component": 0.2}, "equal_relaxation_times": {"1e-10_m3_C": 0.015, "percent_of_the_largest_component": 0.2}}}, "copper_calculated_likewise": {"Hall_coefficient_at_295_K_1e-10_m3_C": {"with_the_phonons'_scattering": {"r²SCAN": -0.399, "PBEsol": -0.389, "RPBE": -0.477}, "equal_mean_free_paths": {"r²SCAN": -0.357, "PBEsol": -0.358, "LAK": -0.35, "HSE06": -0.375}, "equal_relaxation_times": {"r²SCAN": -0.452, "PBEsol": -0.453, "LAK": -0.444, "HSE06": -0.472}}, "transverse_magnetoresistance_at_100_T_nm_percent": {"r²SCAN": 0.027, "PBEsol": 0.027, "LAK": 0.027, "HSE06": 0.028}}, "structure_in_r²SCAN": {"conventional_cell": {"lengths_A": [4.3601, 4.3601, 11.1623], "angles_deg": [90.0, 90.0, 90.0]}, "primitive_vectors_A": [[-2.18, 2.18, 5.5812], [2.18, -2.18, 5.5812], [2.18, 2.18, -5.5812]], "fractional_sites": [["La", 0.0, 0.0, 0.0], ["Al", 0.75, 0.25, 0.5], ["Al", 0.25, 0.75, 0.5], ["Al", 0.3849, 0.3849, 0.0], ["Al", 0.6151, 0.6151, 0.0]]}, "run_times": ["r²SCAN relaxation of the crystal, with a search for lower electronic states, in our DFT code (5 atoms): 749 s on 32 vCPUs (Intel Xeon).", "r²SCAN Fermi sheets at 295 K, with their orbits in a magnetic field, in our DFT code, in which at least one calculation stopped for want of memory: 111 s on 16 vCPUs (Intel Xeon).", "r²SCAN Fermi sheets at 295 K, with their orbits in a magnetic field, in our DFT code (5 atoms): 65 s on 16 vCPUs (Intel Xeon).", "r²SCAN Fermi sheets at 0 K, with their orbits in a magnetic field, in our DFT code, 2 runs (5 atoms): 18 to 180 s each on 16 vCPUs (AMD EPYC, Intel Xeon).", "PBEsol Fermi sheets at 295 K, with their orbits in a magnetic field, in our DFT code, in which at least one calculation stopped for want of memory: 64 s on 16 vCPUs (Intel Xeon).", "PBEsol Fermi sheets at 295 K, with their orbits in a magnetic field, in our DFT code (5 atoms): 37 s on 16 vCPUs (AMD EPYC).", "LAK Fermi sheets at 295 K, with their orbits in a magnetic field, in our DFT code, in which at least one calculation stopped for want of memory: 55 s on 16 vCPUs (AMD EPYC).", "LAK Fermi sheets at 295 K, with their orbits in a magnetic field, in our DFT code (5 atoms): 48 s on 16 vCPUs (Intel Xeon).", "HSE06 Fermi sheets at 295 K, with their orbits in a magnetic field, in our DFT code, in which at least one calculation stopped for want of memory: 114 s on 16 vCPUs (Intel Xeon).", "HSE06 Fermi sheets at 295 K, with their orbits in a magnetic field, in our DFT code (5 atoms): 59 s on 16 vCPUs (Intel Xeon).", "r²SCAN with spin–orbit coupling Fermi sheets at 295 K, with their orbits in a magnetic field, in our DFT code, in which at least one calculation stopped for want of memory: 114 s on 16 vCPUs (AMD EPYC).", "r²SCAN with spin–orbit coupling Fermi sheets at 295 K, with their orbits in a magnetic field, in our DFT code (5 atoms): 68 s on 16 vCPUs (Intel Xeon).", "r²SCAN Fermi sheets at 295 K, for the sum over their triangles, in our DFT code (5 atoms): 55 s on 16 vCPUs (Intel Xeon).", "PBEsol Fermi sheets at 295 K, for the sum over their triangles, in our DFT code (5 atoms): 38 s on 16 vCPUs (Intel Xeon).", "LAK Fermi sheets at 295 K, for the sum over their triangles, in our DFT code (5 atoms): 40 s on 16 vCPUs (AMD EPYC).", "HSE06 Fermi sheets at 295 K, for the sum over their triangles, in our DFT code (5 atoms): 46 s on 16 vCPUs (AMD EPYC).", "r²SCAN with spin–orbit coupling Fermi sheets at 295 K, for the sum over their triangles, in our DFT code (5 atoms): 53 s on 16 vCPUs (AMD EPYC)."]}